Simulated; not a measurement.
{"material": "HfO2 with Nd on 6.25% of the cation sites and compensating vacancies on 1.56% of the O sites, stress-free", "wanted": "its permittivity, stiffness and piezoelectric constants", "series": ["HfO2 with 2 X on cation sites and 1 anion vacancy, in a cell of 32 formula units, stress-free: the element X changes", "Fluorite oxides with 2 Nd on cation sites and 1 anion vacancy, in a cell of 32 formula units, stress-free: the host changes", "HfO2 with 2n Nd on cation sites and n anion vacancies, in a cell of 32 formula units, stress-free: the number n changes"], "method": "Plane-wave PAW DFT in our DFT code, at 0 K, in a neutral periodic cell of 32 formula units, Hf30Nd2O63, with a smooth cutoff centred at 570 eV (510 in HSE06). Structures were searched with the learned potential PET-MAD, and relaxed on the forces of r²SCAN+rVV10. The cations are in one fixed quasi-random arrangement. Vacancies and guest anions are on the lowest sites that a search of each stress-free phase found. The search for the tetragonal phase leans against forms in which Hf and Zr lose their eighth bond, so such a form can lie lower. The cell's edges are relaxed and its angles held, but for the monoclinic one. The 4f shell of Nd is held in the core. Values in r²SCAN, PBEsol, LDA and HSE06 are each relaxed again in that functional, on its own lattice. Gaps are between the last filled and the first empty level on four k-points that include Γ, after a search for lower electronic states. Optical permittivities and Born charges are by perturbation theory, on k-points that our DFT code refines. The ions' harmonic response, the stiffness and the Berry phases are by finite differences on the k-point (¼, ¼, ¼), and in HSE06 on those four points.", "definitions": "Permittivities are relative and at fixed strain, stiffnesses are at fixed field, and piezoelectric constants are the proper ones. All are those of one domain, with no part from moving walls, hopping defects or a change of phase. Axes 1, 2 and 3 are x, y and z, which lie along or near each cell's a, b and c. In the polar phase a is the long axis, and c points along the polarisation as counted from the fluorite structure. The tetragonal phase has a cell like the fluorite's, and its fourfold axis is that of its largest shift, which is usually a. d33f is along c, with the plane across it clamped. A mean is a third of the trace. The effective polar frequency is that at which one vibration with all the Born charges' strength would give the ions' part of the permittivity. The shifts are means along axis 3, for a field or a strain along it, and linearity is tested only there. Coordinations are Hoppe's effective ones.", "known_errors": ["Mean errors of r²SCAN+rVV10 against measurements at room temperature, with marks that were set beforehand: monoclinic and polar fluorites' static permittivity, 17% on 4 values (mark 25%); bulk yttria-stabilised zirconia's static permittivity, 21% on 4 values (mark 20%) and 44% on 1 change with doping, which misses; doped tetragonal and cubic films' static permittivity, 41% on 6 values (mark 25%), which misses; yttria-stabilised zirconia's optical permittivity, 9% on 1 value (mark 10%).", "For HfO2 and its alloys alone, the sizes were off by these amounts: static permittivity −31 to +145% (8 values).", "For ZrO2 and its alloys alone, the sizes were off by these amounts: static permittivity −11 to +27% (6 values); optical permittivity +9% (1 value).", "Laboratories differ by up to about half on these permittivities. Stiffnesses, piezoelectric constants, strained films and uncompensated vacancies weren't checked against measurements.", "Against denser k-meshes, in one or two doped cells, the semilocal permittivities, stiffnesses and e33 moved by 0.2% at most, and the shears' e by under 2%, but the one k-point splits tetragonal HfO2's two equal principal values by up to 6%.", "In 16 polar cells VASP, along our DFT code's patterns of shifts, differed on average by 2.9% in the ions' part of ε33, 3.7% in e33 and 0.6% in C33.", "In 3 doped hafnias, the standard deviation between two or three quasi-random arrangements was 0 to 2% in the monoclinic phase's mean static permittivity, 1 to 5% in the polar one's, 18 to 39% in the tetragonal one's and 7 to 43% in e33.", "In 5 doped zirconias, the standard deviation between two or three quasi-random arrangements was 0 to 1% in the monoclinic phase's mean static permittivity, 1 to 10% in the polar one's, 2 to 7% in the tetragonal one's and 3 to 32% in e33."], "doubts": ["Some of these results are doubtful; see the notes after them."], "phases": {"polar orthorhombic (Pca2₁)": {"mean_static_permittivity": {"r²SCAN+rVV10": 21.6, "r²SCAN": 22.4, "PBEsol": 22.9, "LDA": 21.7, "HSE06": 21.6}, "static_permittivity_11_22_33": {"r²SCAN+rVV10": [19.2, 22.8, 22.8], "r²SCAN": [19.8, 23.8, 23.5], "PBEsol": [20.4, 24.7, 23.7], "LDA": [19.3, 23.4, 22.4], "HSE06": [19.0, 22.7, 22.9]}, "mean_optical_permittivity": {"r²SCAN+rVV10": 4.7, "r²SCAN": 4.67, "PBEsol": 5.1, "LDA": 5.12, "HSE06": 4.38}, "e33_C_per_m2": {"r²SCAN+rVV10": -1.49, "r²SCAN": -1.37, "PBEsol": -1.42, "LDA": -1.57, "HSE06": -1.37}, "e31_C_per_m2": {"r²SCAN+rVV10": -1.54, "r²SCAN": -1.81, "PBEsol": -1.48, "LDA": -1.19, "HSE06": -1.84}, "e32_C_per_m2": {"r²SCAN+rVV10": -1.52, "r²SCAN": -1.52, "PBEsol": -1.45, "LDA": -1.41, "HSE06": -1.46}, "e15_C_per_m2": {"r²SCAN+rVV10": -0.25, "r²SCAN": -0.33, "PBEsol": -0.24, "LDA": -0.15, "HSE06": -0.35}, "e24_C_per_m2": {"r²SCAN+rVV10": 0.59, "r²SCAN": 0.57, "PBEsol": 0.64, "LDA": 0.68, "HSE06": 0.49}, "d33_pm_per_V": {"r²SCAN+rVV10": -2.5, "r²SCAN": -1.9, "PBEsol": -2.5, "LDA": -3.1, "HSE06": -1.9}, "d31_pm_per_V": {"r²SCAN+rVV10": -2.5, "r²SCAN": -3.8, "PBEsol": -2.5, "LDA": -1.1, "HSE06": -4.1}, "d32_pm_per_V": {"r²SCAN+rVV10": -2.2, "r²SCAN": -2.0, "PBEsol": -2.2, "LDA": -2.2, "HSE06": -1.7}, "d15_pm_per_V": {"r²SCAN+rVV10": -2.9, "r²SCAN": -4.2, "PBEsol": -3.1, "LDA": -1.7, "HSE06": -4.6}, "d24_pm_per_V": {"r²SCAN+rVV10": 6.5, "r²SCAN": 6.4, "PBEsol": 7.5, "LDA": 7.5, "HSE06": 5.3}, "d33f_pm_per_V": {"r²SCAN+rVV10": -4.0, "r²SCAN": -3.64, "PBEsol": -3.96, "LDA": -4.22, "HSE06": -3.57}, "C11_C22_C33_GPa": {"r²SCAN+rVV10": [375, 384, 380], "r²SCAN": [352, 383, 382], "PBEsol": [359, 369, 365], "LDA": [396, 387, 378], "HSE06": [344, 390, 388]}, "C23_C13_C12_GPa": {"r²SCAN+rVV10": [127, 114, 146], "r²SCAN": [125, 105, 136], "PBEsol": [124, 113, 143], "LDA": [132, 130, 161], "HSE06": [126, 101, 133]}, "C44_C55_C66_GPa": {"r²SCAN+rVV10": [92, 85, 122], "r²SCAN": [90, 79, 117], "PBEsol": [85, 79, 115], "LDA": [90, 88, 124], "HSE06": [92, 77, 116]}, "Hill_bulk_and_shear_moduli_GPa": {"r²SCAN+rVV10": [212, 108], "r²SCAN": [205, 105], "PBEsol": [206, 102], "LDA": [223, 108], "HSE06": [204, 105]}, "gap_eV": {"r²SCAN+rVV10": 3.86, "r²SCAN": 3.92, "PBEsol": 3.42, "LDA": 3.38, "HSE06": 5.0}, "lattice_constants_A": {"r²SCAN+rVV10": [5.258, 5.041, 5.082], "r²SCAN": [5.275, 5.054, 5.098], "PBEsol": [5.254, 5.041, 5.08], "LDA": [5.206, 5.0, 5.035], "HSE06": [5.274, 5.058, 5.101]}, "what_explains_them_in_r²SCAN+rVV10": {"volume_per_cation_site_A3": 33.68, "density_g_per_cm3": 10.249, "by_element": {"Nd": {"coordination": 6.5, "bond_A": 2.344, "bader_charge_e": 2.2, "mean_born_charge_e": 4.15, "shift_against_O_pm_per_MV_per_cm": 0.97, "shift_against_O_pm_per_percent_of_strain": -2.1}, "Hf": {"coordination": 6.6, "bond_A": 2.129, "bader_charge_e": 2.73, "mean_born_charge_e": 5.18, "shift_against_O_pm_per_MV_per_cm": 0.75, "shift_against_O_pm_per_percent_of_strain": -1.04}, "O": {"coordination": 3.3, "bond_A": 2.134, "bader_charge_e": -1.37, "mean_born_charge_e": -2.6}}, "largest_shear_stress_that_the_held_shape_leaves_GPa": 0.5, "anions'_mean_polar_shift_A": 0.276, "vacancies'_and_guest_anions'_sites": [{"what": "anion vacancy", "bonded_sites": ["Hf", "Hf", "Nd"], "nearest_dopant_A": 2.0}], "effective_polar_frequency_per_cm": 300, "ions'_part_of_the_permittivity_33": {"linear": 18.1, "between fields of ±1 MV/cm": 18.2}, "with_the_ions_clamped": {"e33_C_per_m2": 0.58, "C33_GPa": 439}, "ions'_part_of_e33_C_per_m2": {"linear": -2.07, "between strains of ±0.5%": -2.07}}}, "tetragonal (P4₂/nmc)": {"mean_static_permittivity": {"r²SCAN+rVV10": 37.5, "r²SCAN": 45.5, "PBEsol": 40.5, "LDA": 35.4, "HSE06": 37.7}, "static_permittivity's_principal_values": {"r²SCAN+rVV10": [23.7, 32.3, 56.3], "r²SCAN": [25.2, 34.8, 76.6], "PBEsol": [25.0, 34.1, 62.3], "LDA": [23.7, 31.7, 50.8], "HSE06": [23.7, 33.0, 56.6]}, "mean_optical_permittivity": {"r²SCAN+rVV10": 4.72, "r²SCAN": 4.69, "PBEsol": 5.12, "LDA": 5.15, "HSE06": 4.41}, "Hill_bulk_and_shear_moduli_GPa": {"r²SCAN+rVV10": [210, 70]}, "gap_eV": {"r²SCAN+rVV10": 4.74, "r²SCAN": 4.79, "PBEsol": 4.25, "LDA": 4.24, "HSE06": 5.96}, "lattice_constants_A": {"r²SCAN+rVV10": [5.147, 5.103, 5.108], "r²SCAN": [5.165, 5.116, 5.121], "PBEsol": [5.142, 5.099, 5.103], "LDA": [5.091, 5.055, 5.058], "HSE06": [5.162, 5.115, 5.119]}, "share_of_Hf_and_Zr_with_eight_bonds_of_those_that_vacancies_allow": {"r²SCAN+rVV10": 0.5, "r²SCAN": 0.5, "PBEsol": 0.5, "LDA": 0.5, "HSE06": 0.5}, "what_explains_them_in_r²SCAN+rVV10": {"volume_per_cation_site_A3": 33.53, "density_g_per_cm3": 10.292, "by_element": {"Nd": {"coordination": 7.7, "bond_A": 2.402, "bader_charge_e": 2.22, "mean_born_charge_e": 4.12, "shift_against_O_pm_per_MV_per_cm": 0.82}, "Hf": {"coordination": 6.7, "bond_A": 2.135, "bader_charge_e": 2.73, "mean_born_charge_e": 5.23, "shift_against_O_pm_per_MV_per_cm": 1.41}, "O": {"coordination": 3.4, "bond_A": 2.145, "bader_charge_e": -1.37, "mean_born_charge_e": -2.62}}, "largest_shear_stress_that_the_held_shape_leaves_GPa": 0.8, "anions'_mean_tetragonal_shift_along_a_b_c_A": [0.21, 0.04, 0.12], "vacancies'_and_guest_anions'_sites": [{"what": "anion vacancy", "bonded_sites": ["Hf", "Hf", "Hf", "Hf"], "nearest_dopant_A": 4.2}], "effective_polar_frequency_per_cm": 216, "ions'_part_of_the_permittivity_33": {"linear": 34.3, "between fields of ±1 MV/cm": 34.2}}}, "monoclinic (P2₁/c)": {"mean_static_permittivity": {"r²SCAN+rVV10": 17.7, "r²SCAN": 18.1, "PBEsol": 18.6, "LDA": 17.8, "HSE06": 17.4}, "static_permittivity's_principal_values": {"r²SCAN+rVV10": [14.8, 18.5, 19.9], "r²SCAN": [15.2, 18.9, 20.3], "PBEsol": [15.4, 19.4, 21.0], "LDA": [14.7, 18.5, 20.1], "HSE06": [14.9, 18.0, 19.4]}, "mean_optical_permittivity": {"r²SCAN+rVV10": 4.56, "r²SCAN": 4.52, "PBEsol": 4.92, "LDA": 4.96, "HSE06": 4.24}, "Hill_bulk_and_shear_moduli_GPa": {"r²SCAN+rVV10": [171, 97]}, "gap_eV": {"r²SCAN+rVV10": 3.99, "r²SCAN": 4.02, "PBEsol": 3.52, "LDA": 3.47, "HSE06": 5.1}, "lattice_constants_A": {"r²SCAN+rVV10": [5.271, 5.112, 5.219], "r²SCAN": [5.312, 5.139, 5.218], "PBEsol": [5.287, 5.122, 5.211], "LDA": [5.228, 5.072, 5.175], "HSE06": [5.323, 5.153, 5.21]}, "what_explains_them_in_r²SCAN+rVV10": {"angles_deg": [90.0, 90.0, 98.9], "volume_per_cation_site_A3": 34.74, "density_g_per_cm3": 9.935, "by_element": {"Nd": {"coordination": 6.2, "bond_A": 2.314, "bader_charge_e": 2.19, "mean_born_charge_e": 4.13, "shift_against_O_pm_per_MV_per_cm": 0.57}, "Hf": {"coordination": 6.6, "bond_A": 2.126, "bader_charge_e": 2.72, "mean_born_charge_e": 5.11, "shift_against_O_pm_per_MV_per_cm": 0.52}, "O": {"coordination": 3.4, "bond_A": 2.133, "bader_charge_e": -1.36, "mean_born_charge_e": -2.57}}, "largest_shear_stress_that_the_held_shape_leaves_GPa": 0.2, "vacancies'_and_guest_anions'_sites": [{"what": "anion vacancy", "bonded_sites": ["Hf", "Hf", "Nd"], "nearest_dopant_A": 2.1}], "effective_polar_frequency_per_cm": 335, "ions'_part_of_the_permittivity_33": {"linear": 13.9, "between fields of ±1 MV/cm": 13.9}}}}, "changes": {"from": "HfO2, stress-free", "the polar phase's mean static permittivity": {"r²SCAN+rVV10": 0.7, "r²SCAN": 0.8, "PBEsol": 0.6, "LDA": 0.6, "HSE06": 0.8, "methods_agree_on_the_sign": "yes"}, "the polar phase's e33, in C/m²": {"r²SCAN+rVV10": -0.09, "r²SCAN": -0.1, "PBEsol": -0.08, "LDA": -0.1, "HSE06": -0.07, "methods_agree_on_the_sign": "yes"}, "the polar phase's d33 with its plane clamped, in pm/V": {"r²SCAN+rVV10": -0.58, "r²SCAN": -0.54, "PBEsol": -0.54, "LDA": -0.58, "HSE06": -0.46, "methods_agree_on_the_sign": "yes"}, "the tetragonal phase's mean static permittivity": {"r²SCAN+rVV10": -42.1, "r²SCAN": -76.6, "PBEsol": -44.9, "LDA": -20.8, "HSE06": -43.6, "methods_agree_on_the_sign": "yes"}, "the monoclinic phase's mean static permittivity": {"r²SCAN+rVV10": 0.4, "r²SCAN": 0.5, "PBEsol": 0.4, "LDA": 0.3, "HSE06": 0.4, "methods_agree_on_the_sign": "yes"}}, "r²SCAN+rVV10_structure_of_the_polar_phase": {"cell_A": [[10.516, 0.0, 0.0], [0.0, 10.081, 0.0], [0.0, 0.0, 10.165]], "fractional_positions": {"Nd": "0.9913 0.9981 0.9956; 0.7571 0.5016 0.7495", "Hf": "0.9844 0.9908 0.5008; 0.0204 0.7533 0.7461; 0.0197 0.7570 0.2486; 0.9864 0.4890 0.9997; 0.9839 0.4899 0.4973; 0.0139 0.2596 0.7489; 0.0177 0.2625 0.2535; 0.7648 0.9850 0.7438; 0.7675 0.9952 0.2548; 0.7389 0.7680 0.0185; 0.7358 0.7610 0.4943; 0.7670 0.4904 0.2495; 0.7326 0.2573 0.0018; 0.7338 0.2557 0.4991; 0.4836 0.9914 0.9981; 0.4821 0.9933 0.4968; 0.4979 0.7639 0.7411; 0.5150 0.7584 0.2480; 0.4857 0.4887 0.0050; 0.4866 0.4870 0.5039; 0.5151 0.2525 0.7512; 0.5167 0.2583 0.2509; 0.2604 0.9916 0.7501; 0.2669 0.9918 0.2488; 0.2364 0.7542 0.9989; 0.2329 0.7575 0.4968; 0.2683 0.4859 0.7498; 0.2693 0.4912 0.2535; 0.2339 0.2627 0.0049; 0.2338 0.2569 0.5002", "O": "0.8539 0.8383 0.8675; 0.8838 0.8496 0.6229; 0.8694 0.8563 0.3764; 0.8764 0.8479 0.1342; 0.9471 0.5874 0.8193; 0.8242 0.5939 0.5485; 0.9375 0.5859 0.3089; 0.8104 0.5851 0.0508; 0.8734 0.3406 0.8803; 0.8836 0.3532 0.6218; 0.8658 0.3557 0.3755; 0.8837 0.3597 0.1286; 0.9283 0.0846 0.7905; 0.8102 0.0810 0.5594; 0.9353 0.0915 0.3199; 0.8069 0.0952 0.0815; 0.6138 0.8602 0.8746; 0.6274 0.8895 0.6243; 0.6146 0.8925 0.3754; 0.6313 0.9017 0.1276; 0.5846 0.6457 0.5938; 0.6861 0.6635 0.3146; 0.5719 0.6578 0.0711; 0.6095 0.3814 0.8813; 0.6260 0.3797 0.6204; 0.6191 0.3970 0.3744; 0.6334 0.3934 0.1274; 0.6776 0.1444 0.8280; 0.5669 0.1523 0.5730; 0.6801 0.1604 0.3228; 0.5602 0.1605 0.0719; 0.3634 0.8559 0.8720; 0.3783 0.8573 0.6192; 0.3654 0.8549 0.3714; 0.3885 0.8553 0.1210; 0.4549 0.5888 0.8247; 0.3272 0.5951 0.5766; 0.4369 0.5922 0.3269; 0.3221 0.5905 0.0745; 0.3661 0.3556 0.8759; 0.3832 0.3528 0.6263; 0.3697 0.3559 0.3782; 0.3826 0.3544 0.1283; 0.4309 0.0844 0.8182; 0.3156 0.0906 0.5717; 0.4334 0.0905 0.3208; 0.3160 0.0873 0.0678; 0.1238 0.8798 0.8647; 0.1332 0.8942 0.6200; 0.1164 0.8944 0.3743; 0.1444 0.8837 0.1296; 0.1944 0.6532 0.8189; 0.0725 0.6561 0.5683; 0.1850 0.6579 0.3216; 0.0656 0.6615 0.0660; 0.1200 0.3921 0.8768; 0.1353 0.3937 0.6274; 0.1201 0.3952 0.3772; 0.1362 0.4060 0.1281; 0.1748 0.1519 0.8305; 0.0666 0.1615 0.5669; 0.1860 0.1601 0.3218; 0.0732 0.1786 0.0819"}}, "notes_on_the_results": {"doubts": ["In every method the tetragonal cell has distorted with the cell's own period, and only 50% of the Hf and Zr that could have eight bonds keep them. That can halve its permittivity."]}, "run_times": ["one phase's search with PET-MAD, and its r²SCAN+rVV10 relaxations in our DFT code, 3 runs (95 atoms): 1,102 to 1,686 s each on 4 vCPUs (AMD EPYC).", "one phase's search with PET-MAD, and its r²SCAN+rVV10 relaxations in our DFT code, 3 runs (95 atoms): 1,264 to 2,782 s each on 8 vCPUs (AMD EPYC, Intel Xeon).", "r²SCAN+rVV10 relaxations and responses to fields and strains, for 3 phases, in our DFT code (95 atoms): 2,991 s on 16 vCPUs (AMD EPYC).", "the phases relaxed again in r²SCAN, in our DFT code, with steps from PET-MAD (95 atoms): 276 s on 4 vCPUs (AMD EPYC).", "r²SCAN relaxations and responses to fields and strains, for 3 phases, in our DFT code (95 atoms): 3,158 s on 8 vCPUs (AMD EPYC).", "the phases relaxed again in PBEsol, in our DFT code, with steps from PET-MAD (95 atoms): 253 s on 4 vCPUs (AMD EPYC).", "PBEsol relaxations and responses to fields and strains, for 3 phases, in our DFT code (95 atoms): 2,022 s on 8 vCPUs (AMD EPYC).", "the phases relaxed again in LDA, in our DFT code, with steps from PET-MAD (95 atoms): 290 s on 4 vCPUs (AMD EPYC).", "LDA relaxations and responses to fields and strains, for 3 phases, in our DFT code (95 atoms): 1,954 s on 8 vCPUs (AMD EPYC).", "HSE06 relaxations and responses to fields and strains, for 3 phases, in our DFT code (95 atoms): 508 s on one H200."]}